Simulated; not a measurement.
{"formula": "SrSi(BO3)2", "space_group": "R-3", "property": "effective masses", "method": {"name": "r²SCAN without spin–orbit coupling or phonons, as the bare bands' conductivity masses, averaged over each edge's carriers at 300 K", "program": "The DFT code and BoltzTraP2 26.3.1", "known_error": "In our tests against HSE06 with spin–orbit coupling, r²SCAN's mean masses were 8% off for the electrons of 12 semiconductors and 13% off for the holes of nine, which were mostly too light."}, "notes": ["A carrier's mass is the harmonic mean over directions.", "The distance to the next band is the least at one k-point, among the states within 0.1 eV of the edge.", "Coordinates of k are in the reciprocal axes of the conventional cell.", "The remaining notes are on the crystal's structure and ground state.", "The gap in r²SCAN is typically 20 to 30% too narrow, by our tests."], "values": {"electron_mass_mₑ": 1.8, "electron_masses_by_direction_mₑ": {"in the ab plane": 1.5, "along c": 3.3}, "electron_density_of_states_mass_mₑ": 2.1, "effective_density_of_conduction_states_at_300_K_per_cm3": 7.5e+19, "conduction_bottom_at": "zone-boundary point k = (0, 0, 1.5)", "distance_to_the_next_conduction_band_eV": 0.67, "hole_mass_mₑ": 2.9, "hole_masses_by_direction_mₑ": {"in the ab plane": 2.3, "along c": 6.9}, "hole_density_of_states_mass_mₑ": 12, "effective_density_of_valence_states_at_300_K_per_cm3": 1.1e+21, "valence_top_at": "near k = (0.49, −0.45, 0.16)", "distance_to_the_next_valence_band_eV": 0.05}, "structure": {"cell": {"a": 4.688, "c": 16.048}, "sites": [["Sr", "3a", 0, 0, 0], ["Si", "3b", 0, 0, 0.5], ["B", "6c", 0, 0, 0.2268], ["O", "18f", 0.01, 0.4205, 0.8984]], "relaxed_in": "r²SCAN", "starting_structure": "a calculated one from the Open Quantum Materials Database"}, "ground_state": {"method": "r²SCAN", "program": "dft", "energy_above_hull_meV_per_atom": 85, "magnetic_order": "none"}, "run_times": {"this_property": ["r²SCAN single point with band energies, 2 runs (10 atoms, 100 k-points): 6 s (bands at 1 k-point) and 11 s (bands at 114 k-points) on 4 vCPUs (AMD EPYC).", "r²SCAN single point with band energies, 4 runs (10 atoms, 100 k-points): from 7 s (bands at 265 k-points) to 15 s (bands at 285 k-points) on 16 vCPUs (AMD EPYC), summing to 39 s.", "BoltzTraP2, band interpolation and Boltzmann transport (10 atoms, 6 bands, 624 irreducible k-points): 12 s on 4 vCPUs (AMD EPYC).", "Together these used 12 vCPU-minutes."]}}